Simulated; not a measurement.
{"formula": "BaAu2O4", "space_group": "I4_1/a", "property": "doping limits", "method": {"name": "r²SCAN supercells of the charged native defects, at one k-point, corrected for their size, and set against HSE06's band edges", "program": "VASP 6.6.1, with our DFT code for the band edges and the permittivity, and pydefect 0.10.1 for the correction", "known_error": "Where two crystals' limits differed by 0.75 eV or more, the one with the lower value had reached the higher measured carrier density in 26 of 26 p-type pairs, mostly against three oxides, and 36 of 47 n-type ones, and in wide gaps the limits can be too hopeful by 0.7 eV or more."}, "notes": ["The limits are from vacancies of Ba, Au and O; interstitial Ba, Au and O; the antisites O on Ba, O on Au, Ba on O, Au on O, Au on Ba and Ba on Au. Net charges are in brackets, with any spin. With its electrons paired, each is taken at its usual charges, or, if it has none, at growing charges of both signs, up to one that is too great for it, and beyond 4 only as far as its ions' full charges lead. Unpaired electrons are tried where one of those states has a level for them. A listed state needn't be the defect's stable one anywhere in the gap, and at a high charge may include carriers that the host traps beside it. The supercell has 70 atoms, and its images lie 10.3 Å apart. There, at one mean-value k-point, away from Γ, VASP relaxed 70 defect structures with PBEsol, and then, with r²SCAN, each defect's best at each charge that it held. A relaxation stops, often at its first step in the second functional, once it is predicted to gain under 4 meV more in the first or 8 meV in the second, and that gain is counted. One that runs out of steps may have up to 50 meV left. The size correction (after Kumagai and Oba) uses a static permittivity of 9.5 to 11.4 by axis.", "A limit is the Fermi level at which the first of these native defects costs nothing, and says nothing of whether a dopant dissolves or is shallow.", "The remaining notes are on the crystal's structure and ground state.", "In our tests on compounds of Rh, Ir, Pd, Pt or Au with oxygen or a halogen, the gap in r²SCAN was typically 30 to 50% narrower than HSE06's, which may itself be too wide."], "caution": "Some of these results are doubtful; see the notes after them.", "structure": {"origin_choice": 2, "cell": {"a": 6.472, "c": 10.27}, "sites": [["Ba", "4a", 0, 0.25, 0.125], ["Au", "8d", 0, 0, 0.5], ["O", "16f", 0.1491, 0.0153, 0.3291]], "relaxed_in": "r²SCAN", "starting_structure": "a measured one from the Crystallography Open Database"}, "values": {"host_band_gap_eV": 3.1, "p_type_limit_above_valence_band_eV": -1.13, "n_type_limit_below_conduction_band_eV": -0.31, "growth_for_these_limits": "the one that needs the least gas", "are_only_lower_bounds": true}, "ground_state": {"method": "r²SCAN", "program": "our DFT code", "energy_above_hull_meV_per_atom": 0, "magnetic_order": "none"}, "notes_on_the_results": {"notes": ["Aligned by the mean electrostatic potential, HSE06's valence-band top lies 0.89 eV below r²SCAN's, and its conduction-band bottom 0.41 eV above r²SCAN's, whose gap is 1.79 eV with the supercell's settings. These values leave out spin–orbit coupling, which narrows the ground state's gap by 0.09 eV. In compounds of Au, HSE06's gap may err either way, and the limits with it, which we haven't checked. The chemical potentials are bounded by the crystal's competing phases, calculated in our DFT code with r²SCAN at 0 K, and by O₂ at 1000 K and 1 bar, with free energies from CODATA and the NIST-JANAF tables. Any lower form of its own formula is ignored.", "p-type limit: −1.13 eV, counted from the valence-band top into the gap, and so inside the band. Only with the Fermi level there would Ba on O (3+, spin 1/2) cost nothing. This is with chemical potentials, counted from the elements at 0 K, of −4.96 eV for Ba, 0.00 eV for Au and −0.89 eV for O, in equilibrium with elemental Au and solid Ba₂AuO₃ (structure by analogy). By these energies the crystal can't form from O₂ at 1000 K and 1 bar (−1.10 eV for O), so the growth that needs the least of that gas is taken, whether or not it is the best. For p-type doping it is usually the worst. The limit depends on how stable solid Ba₂AuO₃ really is, for which only a predicted structure was used.", "In that growth, with the Fermi level at the valence-band top, the formation energies, in the order in which the donors would pin it, are 3.38 eV for Ba on O (3+, spin 1/2), 3.03 eV for interstitial Ba (2+), 3.12 eV for interstitial Au (2+, spin 1/2), 4.03 eV for Ba on O (2+, spin 1), 2.19 eV for interstitial Au (+), 2.28 eV for Au on O (+), 2.95 eV for Au on Ba (+), 3.93 eV for O on Au (+, spin 1), 4.99 eV for interstitial Ba (+, spin 1/2), 5.13 eV for Ba on O (+, spin 1/2) and 7.31 eV for O on Ba (+, spin 3/2). Where a defect costs more at a greater charge, by these energies it never takes that charge with the Fermi level in the gap. Ba on O (3+, spin 1/2) has 4 O at 2.48 to 2.93 Å and 3 Au at 2.90 to 3.01 Å, where O had 2 Au at 2.01 Å, 2 O at 2.73 to 2.94 Å and 2 Ba at 2.77 Å (of which 2 Ba are now 3.10 to 3.48 Å away), and lies 1.3 Å off the site, and one Ba atom has moved 1.1 Å away from the defect's site.", "n-type limit: −0.31 eV, counted from the conduction-band bottom into the gap, and so inside the band. Only with the Fermi level there would the Au vacancy (3−) cost nothing. In a gap this wide, the error in that edge leaves it open whether n-type doping is hindered. This is in the same growth. The limit depends on how stable solid Ba₂AuO₃ really is, for which only a predicted structure was used.", "In that growth, with the Fermi level at the conduction-band bottom, the formation energies, in the order in which the acceptors would pin it, are 0.93 eV for the Au vacancy (3−), 0.75 eV for the Ba vacancy (2−), 2.49 eV for O on Au (3−), 1.70 eV for the Au vacancy (2−, spin 1/2), 1.07 eV for Ba on Au (−), 3.75 eV for O on Ba (3−, spin 1/2), 2.57 eV for interstitial O (2−), 2.80 eV for O on Au (2−, spin 1/2), 3.21 eV for O on Ba (2−), 2.26 eV for Au on Ba (−), 2.51 eV for interstitial O (−, spin 1/2), 3.33 eV for O on Au (−), 3.37 eV for the Ba vacancy (−, spin 1/2), 3.38 eV for Au on O (−) and 4.46 eV for O on Ba (−, spin 1/2). Where a defect costs more at a greater charge, by these energies it never takes that charge with the Fermi level in the gap. Around the Au vacancy (3−), its 4 nearest O (at first 2.01 Å away) move about 0.3 Å outwards.", "The O vacancy (2+), the O vacancy (+), interstitial Au (3+), O on Ba (2+), O on Ba (4+), O on Ba (3+), O on Au (3+), O on Au (2+), Ba on O (4+), Au on O (3+) and Au on O (2+) are left out, since each doesn't hold that charge here, and takes electrons from the valence band or from distant atoms. O on Ba (4−), O on Au (5−), O on Au (4−), Ba on O (2−), Ba on O (−), Au on O (3−) and Au on O (2−) are left out, since each doesn't hold that charge here, and gives electrons to the conduction band or to distant atoms. Whether a defect holds a charge was tested only in PBEsol or r²SCAN, so a state that is left out might be held with the Fermi level between r²SCAN's band edge and HSE06's. Both limits lie beyond r²SCAN's own band edges, so such a state could pin the Fermi level sooner. A hole or an electron in a wide orbital that is made of a band's own states is taken to move with that band's edge from r²SCAN to HSE06. The formation energies above include that change, which is 0.89 eV for interstitial Au (2+, spin 1/2), 1.78 eV for O on Ba (+, spin 3/2), 0.89 eV for the Ba vacancy (−, spin 1/2) and 0.41 eV for O on Ba (3−, spin 1/2). Far inside a band, a charge state that wasn't calculated can form first. So may one that the defect doesn't hold at the band's edge. Such a limit can therefore be too hopeful, by up to about 1 eV.", "A self-trapped electron in the perfect crystal, which isn't counted here, costs nothing with the Fermi level perhaps 0.21 eV below the conduction-band bottom, so by this method it pins the Fermi level there first.", "A separate study of the O vacancy found a state at a charge of −2 that isn't counted here. In the same growth it would put the n-type limit at −0.13 eV, so the one that is given may be too hopeful."]}, "run_times": {"this_property": ["Our DFT code, r²SCAN single point (14 atoms, 4×4×4 k-mesh): 10 s on 4 vCPUs (AMD EPYC).", "Our DFT code, HSE06 single point with band energies (14 atoms, 4×4×4 k-mesh, bands at 2 k-points): 59 s on 16 vCPUs (AMD EPYC).", "Our DFT code, r²SCAN single point with band energies (14 atoms, 5×5×5 k-mesh, bands at 4 k-points): 13 s on 4 vCPUs (AMD EPYC).", "Our DFT code, r²SCAN DFPT Γ-point phonons, permittivity and Born charges with their ground state (14 atoms, 75 k-points, further k-points of its own for the field's response): 1.7 min on 4 vCPUs (Intel Xeon Platinum 8375C).", "pydefect, finite-size charge corrections, 100 runs: 2 to 3 s each on 4 vCPUs, summing to 3.6 min.", "Its runs, timed or not, include those on the perfect crystal, and any on an element, but not those behind its hull of competing phases."]}}